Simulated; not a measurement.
{"formula": "Y2FeB10", "space_group": "Pbam", "property": "relaxed structure and formation energy", "method": {"name": "r²SCAN", "program": "dft", "known_error": "On alloys and other crystals with few anions or none in our tests, it missed measured formation enthalpies by 0.05 eV per atom and volumes by 1.5% on average. Its competing phases and elements may have used any of our builds. Put on one zero, their energies agreed within 0.13 meV per atom in nine of ten, but about one magnetic run in fifty ended in another state."}, "notes": ["A learned potential took the relaxation's first steps, and DFT finished it. No distortion of lower symmetry was looked for, except any that an order of spins or orbitals brings, so the crystal may be unstable against one.", "The hull is built from a list of measured and predicted phases of these elements, in the same method. Most of those were relaxed by a learned potential and then loosely by DFT, which in a few left the potential's cell as it was.", "In our tests the cohesive energies of 22 transition metals missed by 0.4 eV per atom on average, and a compound carries its elements' errors in proportion.", "The states at the Fermi level are averaged over about 0.1 eV.", "A label such as B1 counts that element's sites, in the structure's order.", "The formation energy is relative to hcp Y (ferromagnetic in r²SCAN, unlike the real metal; the moments lower that metal by about 40 meV per Y atom), ferromagnetic bcc Fe and α-rhombohedral B.", "Our list of phases has no other structure of this formula, so none was compared.", "r²SCAN puts the magnetic metals Cr, Fe and Co too low in energy beside many of their compounds, so one that has been made can seem unstable, most of all where that element is among its competing phases. In our tests, the formation energies of CoSb, Co₂P, Zr₂Co, HfCo₂, FeGe, FeSi and Cr₃Si lay about 0.1 to 0.2 eV per atom above measured ones, but those of Pt's alloys with Cr or Fe (CrPt₃, FePt, FePt₃ and Fe₃Pt) lay about as far below."], "values": {"formation_energy_eV_per_atom": -0.532, "energy_above_hull_meV_per_atom": 18, "cohesive_energy_eV_per_atom": 6.29, "band_gap_eV": 0.0, "states_at_fermi_level_per_eV_per_atom": 0.13, "unenhanced_sommerfeld_coefficient_mJ_per_K2_per_mol_of_atoms": 0.31, "density_g_per_cm3": 4.45, "volume_Å3_per_atom": 9.82, "magnetic_order": "none", "dimensions_of_bonding": 3, "is_polar": false, "nearest_neighbours_Å": {"B–B": 1.66, "Fe–B": 2.06, "Y–B": 2.79}, "neighbours": {"Y": "20 B at 2.79 to 3.09 Å and 2 Fe at 2.97 Å", "Fe": "8 B (2 at 2.06, 4 at 2.09 and 2 at 2.11 Å) and 4 Y at 2.97 Å", "B1": "4 B (1 at 1.66, 1 at 1.74 and 2 at 1.76 Å), 1 Fe at 2.06 Å and 4 Y (2 at 2.79 and 2 at 3.09 Å)", "B2": "4 B (1 at 1.68, 2 at 1.75 and 1 at 1.77 Å), 1 Fe at 2.11 Å and 4 Y (2 at 2.82 and 2 at 2.99 Å)", "B3": "5 B (1 at 1.66, 3 at 1.74 and 1 at 1.77 Å) and 4 Y (2 at 2.91 and 2 at 3.02 Å)", "B4": "4 B at 1.67 to 1.76 Å, 1 Fe at 2.09 Å and 4 Y at 2.84 to 2.98 Å"}, "shortest_distances_of_other_pairs_Å": {"Y–Y": 3.73}, "lowest_mixture_of_other_formulas": [{"formula": "YB4", "space_group": "P4/mbm", "share_of_atoms": 0.721, "formation_energy_eV_per_atom": -0.66, "structure_is_from": "the Materials Project"}, {"formula": "FeB", "space_group": "Cmcm", "share_of_atoms": 0.154, "formation_energy_eV_per_atom": -0.265, "structure_is_from": "the Materials Project"}, {"formula": "YB12", "space_group": "Fm-3m", "share_of_atoms": 0.125, "formation_energy_eV_per_atom": -0.265, "structure_is_from": "the Materials Project"}], "energy_above_that_mixture_meV_per_atom": 18}, "structure": {"cell": {"a": 5.566, "b": 11.073, "c": 4.141}, "sites": [["Y", "4g", 0.2153, 0.3711, 0], ["Fe", "2b", 0, 0, 0.5], ["B", "4h", 0.0317, 0.1855, 0.5], ["B", "4h", 0.1289, 0.5391, 0.5], ["B", "4h", 0.1561, 0.6982, 0.5], ["B", "8i", 0.2037, 0.1132, 0.2014]], "relaxed_in": "r²SCAN", "before_relaxation": {"source": "a calculated one from the Alexandria database", "space_group": "Pbam", "cell": {"a": 5.58, "b": 11.111, "c": 4.151}, "sites": [["Y", "4g", 0.2147, 0.3707, 0], ["Fe", "2b", 0, 0, 0.5], ["B", "4h", 0.0326, 0.1859, 0.5], ["B", "4h", 0.1283, 0.5393, 0.5], ["B", "4h", 0.1551, 0.6982, 0.5], ["B", "8i", 0.2041, 0.1134, 0.201]]}}, "notes_on_the_results": {"notes": ["No lower state came from starting with parallel or opposed spins. The first, coarse run had moments, which died in the relaxation."]}, "run_times": {"relaxation_and_ground_state": ["The learned potential PET-OMat, first guess at the structure, which DFT may not use (26 atoms): 12 s on 4 vCPUs (AMD EPYC).", "r²SCAN single point (26 atoms, 32 k-points, spin-polarised): 34 s on 4 vCPUs (AMD EPYC).", "r²SCAN single point, 19 runs: from 6 s (26 atoms, 180 k-points, light settings) to 68 s (52 atoms, 96 k-points, spin-polarised, light settings) on 16 vCPUs, summing to 7.6 min.", "r²SCAN relaxation, 6 runs (26 atoms, spin-polarised): from 18 s (168 k-points, 5 steps) to 36 s (140 k-points, 8 steps) on 16 vCPUs (AMD EPYC), summing to 2.8 min.", "r²SCAN single point with band energies (26 atoms, 180 k-points, bands at 170 k-points): 14 s on 16 vCPUs (AMD EPYC).", "Together these used 2.9 vCPU-hours."]}}